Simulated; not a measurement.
{"material": "amorphous Sc₀.₈Al₀.₂O₁.₅ on Si", "family": "amorphous insulators on silicon, germanium and other cubic channels", "design": {"channel": "Si", "host": "Sc", "guest": "Al", "share": 0.2, "nitrogen": 0}, "what": "band alignment of amorphous Sc₀.₈Al₀.₂O₁.₅ and Si(001), as the mean of 10 stacks", "method": "A stack is periodic, with two abrupt interfaces on Si(001), and has no native oxide, interlayer or hydrogen. No fixed charge is added. The insulator has just enough extra anions to take the electrons of the faces' cut bonds. The insulator was melted and quenched between the faces by the learned potential PET-MAD, with every mass set to 25 u, under restraints that keep the channel whole, its back bonds free of anions, the anions apart and the film unpolarised. Then r²SCAN relaxed it for up to about eight steps at one k-point, with the channel's inner planes held, and lined up the two sides by the potentials at their atoms. The insulator's edges are medians over 6 cells of the glass alone, which PET-MAD quenched and r²SCAN relaxed. They are from PBE0 with 1/ε∞ of exact exchange, in one snapshot of PET-MAD's zero-point and 300 K vibrations. The channel's edges are HSE06's at r²SCAN's lattice, with the valence edge raised as spin–orbit coupling raises r²SCAN's. The code is our DFT code, but for the channel's lattice and spin–orbit shift and the glass's ε∞, which are VASP's. VASP is version 6.6.1, in our patched build r9 for the channel, and our patched build r10 for the permittivity. Stacks and cells of the glass are tested by their structures, with limits of our own, and those that fail are left out of the means. A stack fails if no chain of bonds leads through its insulator, if it holds a molecule of N₂, or if it partly crystallised. A cell of the glass fails for either of the last two reasons, and also counts as partly crystallised if neighbouring cations' bond-order vectors q₆ overlap by over 0.5 on average. One with a bond between two anions is also run in r²SCAN on 2×2×2 k-points, and fails unless it has a gap of at least 0.5 eV there. Any that fail several tests are counted under only one. The method's own check against measurements was made without these tests. PET-MAD gives forces in two ways, as the gradient of its energy and by a quicker direct prediction, which needn't agree with it. The glass alone was quenched with the gradient. The stacks, and the glasses in the method's own check against measurements, were quenched with the direct forces. On average, the middles of the stacks' films are 92% as dense as the glass. The optical permittivity is from r²SCAN in VASP.", "check_against_measurements": {"summary": "This method failed its check, against internal photoemission from one group on 12 channels and photoemission from seven groups on silicon. Between channels, a change in the insulator's conduction edge over the channel's valence edge was 0.68 eV off (root mean square), where 0.5 was allowed and predicting no change gives 0.70. A change of insulator was 0.69 eV off for electrons, against 0.64, and 0.87 for holes, against 0.92. Without silica, both were about twice as far off as predicting no change. Against internal photoemission, the conduction edges of insulators other than silica lay 0.5 eV too low on silicon, on average, and 0.5 eV too high on germanium. Barriers for holes were 0.7 eV too high on average, and Al₂O₃'s and HfO₂'s on silicon 0.9 to 2.3 eV too high. Nine of the alloy channels weren't compared, SiGe among them. The channel's gap, which the barrier for electrons subtracts, is unchecked, as are the density, the permittivity and the bonds.", "properties": {}}, "caveats": ["The potential feels no long-range field, and it sets where the ions near the interface end up, and so the interface's dipole. Melting eight pairs again in r²SCAN moved their mean barriers by up to 0.7 eV, and the standard errors leave that out.", "A stack has a gap if r²SCAN gives it over 0.3 eV at its one k-point. The others are averaged in, and the mean is unsound if they are the majority.", "By our own rule, a cell is partly crystallised if its cations' strongest Bragg peak is over half a perfect crystal's. Glassy ones have 0.15 to 0.4 of it, and some lie between.", "The hybrid's gaps of these glasses can miss those of real films by about 2 eV either way. Silica's is 9.9 eV against a measured 8.9 (Afanas'ev and Stesmans, 2000)."], "against_photoemission": "This very pair wasn't compared. In the check's Sc₂O₃ on Si, the insulator's conduction edge over the channel's valence edge is 0.33 eV below one group's measured value, and the barrier for holes is 0.51 eV above what follows from that group's gap of the insulator. This design may miss by another amount.", "percent_of_stacks_with_a_gap": 100.0, "channel_gap_ev": 1.117, "values": {"electron_barrier_ev": 1.538, "hole_barrier_ev": 3.48, "insulator_gap_ev": 6.135, "density_g_cm3": 3.555, "optical_permittivity": 3.908}, "standard_errors_of_sampling": {"electron_barrier_ev": 0.106, "hole_barrier_ev": 0.107, "insulator_gap_ev": 0.085, "density_g_cm3": 0.033, "optical_permittivity": 0.033}, "standard_deviation_between_stacks_ev": 0.293, "with_the_glass_edges_from": {"r2scan": {"electron_barrier_ev": 0.863, "hole_barrier_ev": 2.477}, "hse06": {"electron_barrier_ev": 1.356, "hole_barrier_ev": 3.176}, "dielectric_dependent_pbe0_at_rest": {"electron_barrier_ev": 1.727, "hole_barrier_ev": 3.603}}, "tests_of_the_structures": {"stacks": {"calculated": 10, "passed": 10}, "cells_of_the_glass": {"calculated": 6, "passed": 6}}, "definitions": "The barrier for holes is the channel's valence edge less the insulator's, and that for electrons is the insulator's conduction edge less the channel's. By our own rule, the glass's valence edge passes over one filled level for every 20 anions, which in oxides usually puts it 0.2 to 0.7 eV under the highest, and with nitrogen can put it further. Its conduction edge passes over up to as many empty levels that are spread over fewer than ten atoms.", "run_times": ["r²SCAN and HSE06 on the channel's crystal in our DFT code (8 atoms): 26 s on 16 vCPUs (Intel Xeon).", "melt and quench of the insulator on the channel with PET-MAD, 10 runs (229 atoms): 603 to 1,257 s each on 16 vCPUs (AMD EPYC, Intel Xeon).", "r²SCAN relaxation of the stack in our DFT code, 10 runs (229 atoms): 97 to 356 s each on 16 vCPUs (AMD EPYC, Intel Xeon).", "melt, quench and vibrations of the glass with PET-MAD, on its energy's gradient, 6 runs (110 atoms): 2,398 to 2,670 s each on 4 vCPUs (Intel Xeon).", "r²SCAN relaxation of the glass in our DFT code, 6 runs (110 atoms): 68 to 309 s each on 16 vCPUs (AMD EPYC, Intel Xeon).", "levels of the glass in our DFT code, once with HSE06 and twice with dielectric-dependent PBE0, 6 runs (110 atoms): 219 to 771 s each on 16 vCPUs (AMD EPYC, Intel Xeon)."]}